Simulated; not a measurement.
{"formula": "Fe2Cl13", "space_group": "P-1", "property": "relaxed structure and formation energy", "method": {"name": "r²SCAN+U+rVV10 (U = 2.5 eV on Fe)", "program": "dft", "known_error": "On oxides and halides with a U in our tests, it missed measured formation enthalpies by 0.03 eV per atom and volumes by 2% on average. Its competing phases and elements may have used any of our builds. Put on one zero, their energies agreed within 0.13 meV per atom in nine of ten, but about one magnetic run in fifty ended in another state."}, "notes": ["DFT took every step of the relaxation. No distortion of lower symmetry was looked for, except any that an order of spins or orbitals brings, so the crystal may be unstable against one.", "The hull is built from a list of measured and predicted phases of these elements, in the same method. Most of those were relaxed by a learned potential and then loosely by DFT, which in a few left the potential's cell as it was.", "The energies of the metals with a U, and of O₂, F₂ and Cl₂, each have a shift that is fitted to measured formation enthalpies.", "A label such as Cl1 counts that element's sites, in the structure's order.", "The formation energy is relative to Fe's fitted energy and Cl₂'s fitted energy.", "Its gap is called direct or indirect in the zone of the magnetic cell, which is twice as large as the crystal's primitive cell and folds its bands.", "In our tests on five chlorides and bromides, the gap in r²SCAN with a U was up to 1.5 eV too narrow.", "r²SCAN+U+rVV10 can choose the wrong magnetic order, or give one to a crystal that really has none."], "caution": "Some of these results are doubtful; see the notes after them.", "structure": {"cell": {"a": 8.301, "b": 7.723, "c": 8.761, "alpha": 74.65, "beta": 57.41, "gamma": 61.19}, "sites": [["Fe", "2i", -0.2288, 0.2913, 0.1596], ["Cl", "1a", 0, 0, 0], ["Cl", "2i", 0.063, 0.6172, 0.7797], ["Cl", "2i", 0.0764, 0.234, 0.5575], ["Cl", "2i", 0.1742, 0.8258, 0.3342], ["Cl", "2i", 0.4882, 0.0101, 0.8903], ["Cl", "2i", 0.51, 0.2486, 0.3997], ["Cl", "2i", 0.3238, 0.4951, 0.0351]], "relaxed_in": "r²SCAN+U+rVV10 (U = 2.5 eV on Fe)", "before_relaxation": {"source": "a calculated one from the Alexandria database", "space_group": "P-1", "cell": {"a": 8.287, "b": 9.197, "c": 9.717, "alpha": 74.62, "beta": 65.43, "gamma": 64.35}, "sites": [["Fe", "2i", 0.1129, 0.1079, 0.1164], ["Cl", "1a", 0, 0, 0], ["Cl", "2i", 0.1161, 0.7262, 0.7286], ["Cl", "2i", 0.2147, 0.3881, 0.4561], ["Cl", "2i", 0.2663, 0.9048, 0.2405], ["Cl", "2i", 0.2681, 0.2396, 0.9348], ["Cl", "2i", 0.4059, 0.1782, 0.5106], ["Cl", "2i", 0.4304, 0.4739, 0.1102]]}}, "values": {"formation_energy_eV_per_atom": -0.486, "energy_above_hull_meV_per_atom": 75, "band_gap_eV": 0.17, "gap_is_direct": true, "least_direct_gap_eV": 0.17, "density_g_per_cm3": 2.29, "volume_Å3_per_atom": 27.64, "magnetic_order": "antiferromagnetic", "kind_of_order_is_decided_in_this_method": true, "net_moment_μB_per_formula_unit": 0.0, "dimensions_of_bonding": 0, "is_polar": false, "nearest_neighbours_Å": {"Cl–Cl": 1.99, "Fe–Cl": 2.14}, "neighbours": {"Fe": "4 Cl at 2.14 to 2.30 Å [FeCl₄ tetrahedron, angles 104 to 113°]", "Cl1": "2 Fe at 2.30 Å (180° apart)", "Cl2, Cl6 and Cl7": "1 Fe at 2.14 to 2.23 Å", "Cl3, Cl4 and Cl5": "1 Cl at 1.99 to 2.00 Å"}, "lowest_mixture_of_other_formulas": [{"formula": "FeCl3", "space_group": "R-3", "share_of_atoms": 0.533, "formation_energy_eV_per_atom": -1.054, "structure_is_from": "the Materials Project"}, {"formula": "Cl2", "share_of_atoms": 0.467}], "energy_above_that_mixture_meV_per_atom": 75}, "notes_on_the_results": {"notes": ["Some of its opposed spins lie within one molecule or ion, so they may only be paired there, with no long-range order.", "The crystal's relaxation moved far from the starting structure.", "Through its 4 Cl, Fe shares a corner with 1 Fe (Fe–Cl–Fe 180°).", "The strongest bonds, judged by their lengths, form separate Fe₂Cl₇ and Cl₂ groups, and the shortest contact between those is Cl–Cl at 2.68 Å. That joins two of one kind of part, and not parts of different kinds.", "Started from a learned potential's guess instead, DFT relaxes the crystal into another form, which isn't clearly lower.", "Another structure of this formula, one from Alexandria in space group P-1 too, lies 1 meV per atom below the crystal, which counts as a tie, and its volume is about 2% smaller.", "Occupations of the d shells' natural orbitals, out of 1 for each spin, with U = 2.5 eV on Fe: Fe, majority 1.00 × 2, 0.99 × 2, 0.98 and minority 0.28, 0.25, 0.21, 0.16, 0.13.", "The electrons with a U may settle in several states, and this is the lowest that a search found in this cell."]}, "run_times": {"relaxation_and_ground_state": ["The learned potential PET-OMat, first guess at the structure, which DFT may not use (15 atoms): 11 s on 4 vCPUs (AMD EPYC).", "r²SCAN+U+rVV10 single point, 63 runs: from 4 s (15 atoms, 36 k-points, light settings) to 60 s (30 atoms, 18 k-points, spin-polarised, light settings) on 16 vCPUs, summing to 24 min.", "r²SCAN+U+rVV10 search for the lowest filling of the orbitals, 2 runs (15 atoms, spin-polarised, light settings): 2.9 min (6 k-points) and 3.0 min (8 k-points) on 4 vCPUs (Intel Xeon).", "r²SCAN+U+rVV10 search for the lowest filling of the orbitals, 2 runs (30 atoms, spin-polarised, light settings): 34 s (4 k-points) and 45 s (6 k-points) on 16 vCPUs (Intel Xeon).", "r²SCAN+U+rVV10 relaxation, 11 runs (spin-polarised): from 17 s (15 atoms, 48 k-points, 2 steps) to 8.4 min (15 atoms, 80 k-points, 26 steps) on 16 vCPUs (Intel Xeon), summing to 31 min.", "r²SCAN+U+rVV10 single point with band energies, 2 runs (30 atoms, 48 k-points, spin-polarised): 3.0 min (bands at 112 k-points) and 4.3 min (bands at 89 k-points) on 16 vCPUs (Intel Xeon).", "Together these used 17 vCPU-hours."]}}